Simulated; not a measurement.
{"formula": "PbSO3", "space_group": "P2_1/m", "property": "orbital make-up of the electronic states", "method": {"name": "r²SCAN, with Löwdin's projections of the states", "program": "our DFT code", "known_error": "In our tests on 61 crystals, our DFT code and VASP agreed within 0.05 eV on a centre and 1 point on a share nine times in ten, but another choice of orbitals often changes a share by 10 to 60% of itself, and typically moves a centre by 0.1 eV, or by 0.3 for an early metal's d and 0.7 for a metal's p."}, "notes": ["Our DFT code projects the states on free atoms' orbitals, made orthogonal by Löwdin's method, and our own script averages over energy, so counts and shares are approximate.", "A shell's centre is the mean energy of the middle 80% of its filled states, over all its element's atoms, and its marks are the means around their 10% and 90% points. Its count includes its share of the bonds, so a formally empty shell has one too.", "What a shell has below the lowest energy that is counted, as in the 2s bands of N, O and F, is left out, so its count can be short.", "Energies are from the valence-band top, and states are counted down to −12 eV, or −17 for Pb 6s. A shell may have gaps between its marks, so its centre is a mean and needn't be a level. Weight in a distant band can pull a mark far out, and the centre too.", "The shares of the highest filled and the lowest empty state are means over any states that are degenerate with them. Those within 0.3 eV can differ, since a flatter band nearby can outweigh that state.", "The rest of the states lies in shells that aren't named, such as most elements' outer s, or in no orbital, as between the atoms.", "These states are calculated without spin–orbit coupling, which would split Pb 6p.", "The remaining notes are on the crystal's structure and ground state.", "The gap in r²SCAN is typically 20 to 30% too narrow, by our tests.", "With spin–orbit coupling a gap in r²SCAN is usually too narrow, so it needn't be nearer the real one than the gap without."], "structure": {"cell": {"a": 4.514, "b": 5.345, "c": 6.351, "beta": 105.86}, "sites": [["Pb", "2e", 0.1439, 0.25, 0.2777], ["S", "2e", 0.412, 0.25, 0.8262], ["O", "2e", 0.7625, 0.25, 0.8665], ["O", "4f", 0.301, 0.0243, 0.6743]], "relaxed_in": "r²SCAN", "starting_structure": "a measured one from the Crystallography Open Database"}, "values": {"filled_shells": {"Pb 6s": {"electrons_per_atom": 2.0, "centre_eV": -5.97, "lower_mark_eV": -8.4, "upper_mark_eV": -1.6}, "Pb 6p": {"electrons_per_atom": 0.9, "centre_eV": -4.07, "lower_mark_eV": -8.2, "upper_mark_eV": -1.1}, "S 3p": {"electrons_per_atom": 2.1, "centre_eV": -5.68, "lower_mark_eV": -8.0, "upper_mark_eV": -0.8}, "O 2p": {"electrons_per_atom": 4.8, "centre_eV": -3.84, "lower_mark_eV": -7.7, "upper_mark_eV": -1.3}}, "shares_within_0.3_eV_of_the_valence_band_top_percent": {"O 2p": 56, "S 3p": 14, "Pb 6s": 9, "Pb 6p": 4, "the rest": 16}, "shares_within_0.3_eV_of_the_conduction_band_bottom_percent": {"Pb 6p": 68, "S 3p": 8, "O 2p": 7, "the rest": 17}, "shares_of_the_highest_filled_state_percent": {"O 2p": 56, "S 3p": 12, "Pb 6s": 11, "Pb 6p": 5, "the rest": 17}, "shares_of_the_lowest_empty_state_percent": {"Pb 6p": 73, "O 2p": 4, "S 3p": 1, "the rest": 22}}, "ground_state": {"method": "r²SCAN", "program": "our DFT code", "energy_above_hull_meV_per_atom": 100, "magnetic_order": "none"}, "run_times": {"this_property": ["Our DFT code, r²SCAN single point with density of states (10 atoms, 120 k-points, 1,287-point k-mesh for the density of states): 15 s on 16 vCPUs (AMD EPYC)."]}}